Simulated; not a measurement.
{"formula": "Mg15ZnO16", "space_group": "P4/mmm", "property": "band gap", "method": {"name": "HSE06, without phonons or spin–orbit coupling, but for the values that name the coupling", "program": "dft"}, "notes": ["Whether the gap is direct is left open, since the calculated cell is nearly 16 copies of a smaller one, whose bands it folds together."], "structure": {"cell": {"a": 5.952, "c": 8.418}, "sites": [["Mg", "1a", 0, 0, 0], ["Mg", "1b", 0, 0, 0.5], ["Mg", "1c", 0.5, 0.5, 0], ["Mg", "2e", 0, 0.5, 0.5], ["Mg", "2f", 0, 0.5, 0], ["Mg", "8r", 0.25, 0.25, 0.2501], ["Zn", "1d", 0.5, 0.5, 0.5], ["O", "2g", 0, 0, 0.2497], ["O", "2h", 0.5, 0.5, 0.2471], ["O", "4i", 0, 0.5, 0.2504], ["O", "4j", 0.2499, 0.2499, 0], ["O", "4k", 0.2474, 0.2474, 0.5]], "relaxed_in": "r²SCAN", "starting_structure": "a guess, made by putting other elements into another crystal's structure, and relaxing or resizing it with learned potentials"}, "values": {"band_gap_eV": 6.08, "gap_type": null, "least_direct_gap_eV": null, "band_gap_with_spin_orbit_eV": 6.08}, "ground_state": {"method": "r²SCAN", "program": "dft", "energy_above_hull_meV_per_atom": 6, "band_gap_eV": 5.03, "magnetic_order": "none"}, "notes_on_the_results": {"notes": ["Spin–orbit coupling doesn't change the gap in r²SCAN on this structure, and so is taken not to change HSE06's."], "on_the_method": {"known_error": "In our tests on 19 crystals other than halides to which it gave over 6 eV, HSE06 missed the measured gap, mostly an edge of absorption, by 0.65 eV on average, and was usually too narrow."}}, "run_times": {"this_property": ["HSE06 single point with band energies (32 atoms, 32 k-points, bands at 1 k-point): 58 s on 16 vCPUs (AMD EPYC).", "r²SCAN+SOC single point with band energies (32 atoms, 36 k-points, with a search for the band edges): 10 min on 16 vCPUs (AMD EPYC).", "Together these used 3.0 vCPU-hours.", "Of these, the runs added for a study of the band edges with spin–orbit coupling used 2.8 vCPU-hours."]}}